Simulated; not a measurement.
{"formula": "Sc2Zr3Ni4", "space_group": "P2_1/c", "property": "relaxed structure and formation energy", "method": {"name": "r²SCAN", "program": "dft", "known_error": "On alloys and other crystals with few anions or none in our tests, it missed measured formation enthalpies by 0.05 eV per atom and volumes by 1.5% on average. Its competing phases and elements may have used any of our builds. Put on one zero, their energies agreed within 0.13 meV per atom in nine of ten, but about one magnetic run in fifty ended in another state."}, "notes": ["A learned potential took the relaxation's first steps, and DFT finished it. No distortion of lower symmetry was looked for, except any that an order of spins or orbitals brings, so the crystal may be unstable against one.", "The hull is built from a list of measured and predicted phases of these elements, in the same method. Most of those were relaxed by a learned potential and then loosely by DFT, which in a few left the potential's cell as it was.", "In our tests the cohesive energies of 22 transition metals missed by 0.4 eV per atom on average, and a compound carries its elements' errors in proportion.", "The states at the Fermi level are averaged over about 0.1 eV.", "A label such as Zr1 counts that element's sites, in the structure's order.", "The formation energy is relative to hcp Sc (ferromagnetic in r²SCAN, unlike the real metal; the moments lower that metal by about 40 meV per Sc atom), ω-Zr (lower in r²SCAN than its usual form) and ferromagnetic fcc Ni.", "Our list of phases has no other structure of this formula, so none was compared."], "structure": {"cell": {"a": 7.834, "b": 6.544, "c": 6.506, "beta": 109.29}, "sites": [["Sc", "4e", 0.3099, 0.1836, 0.433], ["Zr", "2a", 0, 0, 0], ["Zr", "4e", 0.2705, 0.6734, 0.2786], ["Ni", "4e", 0.0015, 0.126, 0.6257], ["Ni", "4e", 0.4338, 0.5322, 0.6605]], "relaxed_in": "r²SCAN", "before_relaxation": {"source": "a calculated one from the Alexandria database", "space_group": "P2_1/c", "cell": {"a": 7.837, "b": 6.614, "c": 6.563, "beta": 109.39}, "sites": [["Sc", "4e", 0.311, 0.1823, 0.4339], ["Zr", "2a", 0, 0, 0], ["Zr", "4e", 0.268, 0.6736, 0.2751], ["Ni", "4e", 0.0034, 0.127, 0.6269], ["Ni", "4e", 0.4334, 0.5317, 0.6587]]}}, "values": {"formation_energy_eV_per_atom": -0.345, "energy_above_hull_meV_per_atom": 80, "cohesive_energy_eV_per_atom": 5.2, "band_gap_eV": 0.0, "states_at_fermi_level_per_eV_per_atom": 0.81, "unenhanced_sommerfeld_coefficient_mJ_per_K2_per_mol_of_atoms": 1.91, "density_g_per_cm3": 6.31, "volume_Å3_per_atom": 17.49, "magnetic_order": "none", "dimensions_of_bonding": 3, "is_polar": false, "nearest_neighbours_Å": {"Ni–Ni": 2.32, "Zr–Ni": 2.56, "Sc–Ni": 2.69}, "neighbours": {"Sc": "7 Ni at 2.69 to 3.10 Å, 6 Zr at 3.28 to 3.47 Å and 3 Sc (2 at 3.37 and 1 at 3.70 Å)", "Zr1": "6 Ni (2 at 2.57, 2 at 2.58 and 2 at 3.22 Å), 4 Zr (2 at 3.13 and 2 at 3.14 Å) and 4 Sc (2 at 3.28 and 2 at 3.33 Å)", "Zr2": "6 Ni at 2.56 to 2.81 Å, 4 Zr (1 at 3.13, 1 at 3.14 and 2 at 3.40 Å) and 4 Sc (1 at 3.33, 2 at 3.34 and 1 at 3.47 Å)", "Ni1": "1 Ni at 2.32 Å, 5 Zr at 2.57 to 2.81 Å and 3 Sc (1 at 2.86, 1 at 3.09 and 1 at 3.10 Å)", "Ni2": "4 Zr (3 at 2.56 to 2.59 and 1 at 3.22 Å), 1 Ni at 2.66 Å and 4 Sc at 2.69 to 2.94 Å"}, "lowest_mixture_of_other_formulas": [{"formula": "ZrNi", "space_group": "Cmcm", "share_of_atoms": 0.444, "formation_energy_eV_per_atom": -0.456, "structure_is_from": "the Materials Project"}, {"formula": "ScZrNi", "space_group": "Pnma", "share_of_atoms": 0.333, "formation_energy_eV_per_atom": -0.357, "structure_is_by_analogy": true}, {"formula": "ScNi", "space_group": "Pm-3m", "share_of_atoms": 0.222, "formation_energy_eV_per_atom": -0.466, "structure_is_from": "the Materials Project"}], "energy_above_that_mixture_meV_per_atom": 80}, "notes_on_the_results": {"notes": ["No lower state came from starting with parallel spins."]}, "run_times": {"relaxation_and_ground_state": ["The learned potential PET-OMat, first guess at the structure, which DFT may not use (18 atoms): 16 s on 4 vCPUs (AMD EPYC).", "r²SCAN single point (18 atoms, 30 k-points, spin-polarised): 42 s on 4 vCPUs (Intel Xeon).", "r²SCAN single point, 4 runs (18 atoms): from 11 s (120 k-points, light settings) to 30 s (280 k-points) on 16 vCPUs (Intel Xeon), summing to 90 s.", "r²SCAN relaxation (18 atoms, 120 k-points, 6 steps): 38 s on 16 vCPUs (Intel Xeon).", "r²SCAN single point with band energies (18 atoms, 150 k-points, bands at 224 k-points): 41 s on 16 vCPUs (Intel Xeon).", "Together these used 49 vCPU-minutes."]}}